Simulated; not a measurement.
{"formula": "Sr2AgBiO6", "space_group": "P2_1/c", "property": "spin–orbit splittings at the band edges", "method": {"name": "r²SCAN with spin–orbit coupling", "program": "dft", "known_error": "In our tests on 11 semiconductors with no atom heavier than tellurium, r²SCAN's split-off energies were typically 5% under the measured ones (in Carrier and Wei, arXiv:cond-mat/0403409), while its gaps are usually too narrow, and its spin splittings have had only one test against measurement (Sakano et al., arXiv:1205.3005)."}, "notes": ["The bands, and so the gap, were made self-consistent with spin–orbit coupling, with no atom moved.", "The crystal has an inversion, which with time reversal keeps every level twofold, so no band's spins are split.", "Coordinates of k are in the reciprocal axes of the conventional cell.", "The remaining notes are on the crystal's structure and ground state.", "In our tests on oxides and fluorides of Cu or Ag that is beyond divalent, the gap in r²SCAN was typically 45 to 65% narrower than HSE06's, which may itself be too wide."], "structure": {"cell": {"a": 5.346, "b": 5.633, "c": 11.174, "beta": 117.14}, "sites": [["Ag", "2a", 0, 0, 0], ["Sr", "4e", 0.2864, 0.0354, 0.7541], ["Bi", "2d", 0.5, 0, 0.5], ["O", "4e", 0.2113, 0.0169, 0.3025], ["O", "4e", 0.2755, 0.7334, 0.0696], ["O", "4e", 0.3344, 0.2161, 0.0719]], "relaxed_in": "r²SCAN", "starting_structure": "a calculated one from the Alexandria database"}, "values": {"r²SCAN_gap_without_the_coupling_eV": 1.51, "r²SCAN_gap_with_the_coupling_eV": 1.52, "valence_top_at": "Γ", "conduction_bottom_at": "near k = (0.5, 0.48, 0)", "valence_spin_splitting_meV": 0, "valence_spin_splitting_coefficient_α_eV_Å": 0, "conduction_spin_splitting_meV": 0, "conduction_spin_splitting_coefficient_α_eV_Å": 0}, "ground_state": {"method": "r²SCAN", "program": "dft", "energy_above_hull_meV_per_atom": 46, "magnetic_order": "none"}, "notes_on_the_results": {"notes": ["Without the coupling, neither edge is a threefold level that lies clear of the other bands, so no split-off energy is given."]}, "run_times": {"this_property": ["r²SCAN+SOC single point with band energies (20 atoms, 36 k-points, with a search for the band edges over many further k-points): 14 s on 16 vCPUs (AMD EPYC)."]}}